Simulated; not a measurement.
{"formula": "LaAlSi", "space_group": "I-4m2", "property": "optical response and colour of a metal", "method": {"name": "r²SCAN", "program": "dft", "known_error": "In our tests on 21 metals, its reflectance near 633 nm missed the measured one by 4 percentage points in the median, but by 19 to 28 in copper, TiN and AuAl₂, and in an earlier test by 38 in VN."}, "notes": ["The spectrum is that of independent particles, without local fields or spin–orbit coupling. The free electrons' damping isn't calculated, but taken as 0.1 eV. The transitions between bands are smeared by 0.1 eV, and their lifetimes, which would smooth peaks and dips, are left out.", "A reflectance is a flat surface's at normal incidence, and the colour is that of its mirror reflection in daylight. They and ε are means over polarisations. The film is free-standing and has that mean ε, and the sunlight is AM1.5G. The sphere is far smaller than the wavelength, and a value for a range is a mean over photon energy. The dip is the lowest clear local minimum from 390 to 750 nm, and its place is only rough.", "r²SCAN misplaces the f levels of La, so the transitions from or to them are unreliable.", "The lowest plasmon is taken as the first energy at which ε₁ rises through zero with an ε₂ under 2, or under 5 if that zero is sharp. The strongest peak of energy loss can lie far higher. Over 8 eV ε₁ often grazes zero, so the plasmon can be many eV wide, and another zero could have counted. Its energy hasn't been tested against measurement."], "caution": "The crystal's structure or ground state is in some doubt; see the notes after the results.", "values": {"unscreened_plasma_energy_of_free_electrons_eV": 1.94, "least_unscreened_plasma_energy_over_polarisations_eV": 1.82, "polarisation_of_plasmon_and_onset": "none, as they are those of the mean ε", "lowest_plasmon_eV": 13.88, "interband_onset_eV": null, "reflectance_percent": {"450 nm": 45, "550 nm": 48, "633 nm": 50, "650 nm": 52}, "permittivity_at_633_nm": {"ε1": -0.19, "ε2": 16}, "dip_in_reflectance": {"wavelength_nm": 470, "reflectance_percent": 43}, "interband_ε2": {"0.5 eV": 68, "0.75 eV": 49, "1 eV": 33, "1.25 eV": 29, "1.5 eV": 24, "2 eV": 15, "3 eV": 14, "5 eV": 9.7}, "plasmonic_quality_−ε1/ε2_at_633_nm": 0.01, "colour_CIELAB": {"L*": 75, "a*": 2, "b*": 3, "C*": 4}, "sunlight_absorbed_by_an_opaque_piece_percent": 46, "daylight_through_a_10_nm_film_percent": 30, "width_of_hyperbolic_range_eV": 0.0, "absorption_of_a_small_sphere_in_water_um2_per_um3": {"400 to 700 nm": 16, "700 to 1350 nm": 5.6}, "mean_interband_ε2_from_800_to_2500_nm": 38}, "measured": ["Measured on LaAlSi (I41md): plasma energy 1.49 eV (single crystal, 295 K, infrared reflectivity)."], "structure": {"cell": {"a": 4.335, "c": 14.707}, "sites": [["La", "2a", 0, 0, 0], ["La", "2c", 0, 0.5, 0.25], ["Al", "4e", 0, 0, 0.4142], ["Si", "4f", 0, 0.5, 0.6696]], "relaxed_in": "r²SCAN", "starting_structure": "a calculated one from the Alexandria database"}, "ground_state": {"method": "r²SCAN", "program": "dft", "energy_above_hull_meV_per_atom": 34, "magnetic_order": "none"}, "notes_on_the_results": {"notes": ["The free electrons' plasma energy is 1.94 eV (2.0 across c and 1.8 along c). The mean ε₁ first rises through zero at 0.12 eV, but with an ε₂ of 232 that is too damped to count as a plasmon. The lowest zero that is sharp, or has little loss, is the plasmon at 13.88 eV.", "The mean ε₂ of the transitions between bands is already over 1 at 0.3 eV, the lowest energy that is looked at, so no onset is given. A clear window, in which it stays under 1 just above the plasmon, is looked for only where the plasmon lies under 5 eV.", "At 633 nm, by axis, ε is −2.2 + 17i across c and 3.8 + 15i along c. Depending on the polarisation, it reflects 53% across c and 45% along c, a contrast of 9 points by the unrounded values.", "The absorption of a small sphere of it in water has no strong, clear peak between 0.5 and 5 eV, but rises to 55 μm² per μm³ by 5 eV. The sphere's plasmon needs ε₁ near −3.5 and a small ε₂.", "From 2.83 eV to 3.60 eV, ε₁ is negative for one polarisation and positive for another, and that is the widest of several such stretches. But to count as hyperbolic it has to be larger in size than ε₂ in both, and no such range is 0.05 eV wide. Within that stretch it comes nearest at 3.00 eV, where ε is 2.7 + 13i across c and −2.1 + 17i along c.", "The remaining notes are on the crystal's structure and ground state.", "The crystal lies 34 meV per atom above another structure of this formula, one from the Materials Project in space group I4_1md."]}, "run_times": {"this_property": ["r²SCAN single point with independent-particle optics (6 atoms, 400 k-points, 200-point k-mesh for the optics, 83 bands, k·p interpolation between the k-points): 72 s on 4 vCPUs (Intel Xeon)."]}}